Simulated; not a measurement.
{"formula": "TiVMo14", "space_group": "Cmmm", "property": "Bader charges", "method": {"name": "r²SCAN, with Bader's analysis of the density", "program": "our DFT code", "known_error": "In our tests on over 100 crystals, our DFT code's and VASP's mean charges of an element differed by 0.01 e in the median, and by about 0.3 e at most, in perchlorates, where our DFT code's match a calculation with all the electrons."}, "notes": ["Sites are numbered by element in the order of the structure's list, and are given only where an element's atoms differ by 0.05 e or more.", "A Bader charge is not an oxidation state: in a salt it's usually smaller, and in an alloy it also counts how the atoms share the space.", "Our own script averages the atoms' charges, and gives any maximum of the density on a bond between two like atoms of a non-metal or metalloid to those atoms.", "Electrons between the atoms, as in an electride, count as an atom's unless the density has a maximum there."], "structure": {"cell": {"a": 6.281, "b": 8.887, "c": 8.876}, "sites": [["Ti", "2a", 0, 0, 0], ["V", "2b", 0.5, 0, 0], ["Mo", "2c", 0.5, 0, 0.5], ["Mo", "2d", 0, 0, 0.5], ["Mo", "4e", 0.25, 0.25, 0], ["Mo", "4f", 0.25, 0.25, 0.5], ["Mo", "8n", 0, 0.2498, 0.2477], ["Mo", "8o", 0.2518, 0, 0.2506]], "relaxed_in": "r²SCAN", "starting_structure": "a calculated one from the Alexandria database"}, "values": {"mean_charges_e": {"Ti": 1.2, "V": 0.71, "Mo": -0.14}, "charges_of_unlike_sites_e": {"Mo1": 0.02, "Mo2": 0.0, "Mo3": -0.38, "Mo4": -0.01, "Mo5": -0.08, "Mo6": -0.2}, "mean_basin_volumes_Å3": {"Ti": 9.8, "V": 11.2, "Mo": 16.2}}, "ground_state": {"method": "r²SCAN", "program": "our DFT code", "energy_above_hull_meV_per_atom": 11, "magnetic_order": "none"}, "run_times": {"this_property": ["Our DFT code, r²SCAN single point with Bader charges (16 atoms, 864 k-points): 41 s on 16 vCPUs (AMD EPYC)."]}}